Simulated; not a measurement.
{"formula": "BaNbSbO6", "space_group": "P-31c", "property": "point defect", "of": {"defect": "Si on Sb's site"}, "method": {"name": "r²SCAN supercell at one k-point, searched from several starting structures in PBEsol, relaxed in VASP, given its energies by single points in our DFT code, corrected for its size, and set against HSE06's band edges", "program": "VASP 6.6.1 for the supercells' structures, with our DFT code for their energies, our DFT code for the band edges and the permittivity, and pydefect 0.10.1 for the correction", "known_error": "Twenty-four acceptors' levels were 0.26 eV from measured ones on average, and mostly too deep; formation energies were 0.5 eV off for Schottky and Frenkel pairs, nearly all in halides, and a like calculation of neutral oxygen vacancies was 0.8 eV off. All those tests but the oxygen vacancies' had VASP's energies for the supercells, and not our DFT code's. The cells weren't relaxed again in our DFT code, which would usually change the energies only slightly. A capture's relaxation and emission peak are more sensitive to that."}, "notes": ["Charges from +3 to −1 were calculated, in a supercell of 72 atoms whose images lie 10.7 Å apart. There, at one mean-value k-point, away from Γ, VASP relaxed 18 defect structures with PBEsol, and then, with r²SCAN, the best at each charge that the defect held. A relaxation stops, often at its first step in the second functional, once it is predicted to gain under 4 meV more in the first or 8 meV in the second, and that gain is counted. One that runs out of steps may have up to 50 meV left. The size correction (after Kumagai and Oba) uses a static permittivity of 12.2 to 15.5 by axis.", "The remaining notes are on the crystal's structure and ground state.", "In a wide-gap oxide of Ti, V, Nb, Ta, Mo or W, the gap in r²SCAN is typically 0 to 15% below the measured edge of absorption, by our tests."], "caution": "Some of these results are doubtful; see the notes after them.", "structure": {"cell": {"a": 5.368, "c": 11.401}, "sites": [["Ba", "2b", 0, 0, 0], ["Nb", "2c", "1/3", "2/3", 0.25], ["Sb", "2d", "2/3", "1/3", 0.25], ["O", "12i", 0.0012, 0.393, 0.6523]], "relaxed_in": "r²SCAN", "starting_structure": "a calculated one from the Alexandria database"}, "values": {"host_band_gap_eV": 4.21, "stable_charges": [1, 0, -1], "further_charges_may_be_stable": true, "transition_levels": [{"charges": "+1/0", "above_valence_band_eV": null, "below_conduction_band_eV": null}, {"charges": "0/-1", "above_valence_band_eV": 1.5, "below_conduction_band_eV": 2.71}], "formation_energy_with_fermi_level_at_valence_band_top_eV": {"+1": null, "0": 2.53, "-1": 4.03}, "formation_energy_with_fermi_level_in_mid_gap_eV": 1.93, "growth_for_these_energies": {"favours_the_defect": "most", "chemical_potentials_from_elements_at_0_K_eV": {"Si": -7.0, "Sb": -3.08}, "in_equilibrium_with": ["the phases into which the crystal would decompose, in its place", "O₂ gas at 1000 K and 1 bar", "solid BaNb₂O₆ from the Materials Project", "solid BaSb₂O₆ from the Materials Project", "solid BaSiO₃ from the Materials Project", "solid Ba₃Nb₆Si₄O₂₆ from the Materials Project"]}, "unpaired_electrons": {"+1": null, "0": 1, "-1": 0}, "capture_of_a_carrier": {"charge_before": 0, "captures": "electron", "zero_phonon_line_eV": 2.71, "relaxation_energy_eV": 1.76, "mean_phonon_energy_meV": 69, "huang_rhys_factor": 25.4, "classical_barrier_to_nonradiative_capture_eV": 0.13, "emission_peak_if_radiative_eV": 0.95, "emission_width_at_300_K_eV": 0.88}}, "ground_state": {"method": "r²SCAN", "program": "our DFT code", "energy_above_hull_meV_per_atom": 47, "magnetic_order": "none"}, "notes_on_the_results": {"notes": ["Aligned by the mean electrostatic potential, HSE06's valence-band top lies 0.77 eV below r²SCAN's, and its conduction-band bottom 0.35 eV above r²SCAN's, whose gap is 3.08 eV with the supercell's settings. These values leave out spin–orbit coupling, which hardly changes the ground state's gap. Unless it is said below, a deep level stays put while those edges move, so its depth changes by that edge's shift.", "The formation energies and levels are from single points in our DFT code with r²SCAN, at the same k-point, on the structures that VASP relaxed: the perfect cell's and the defect's at charges of +3, +2, +1, 0 and −1. The elements' energies are our DFT code's too, as the chemical potentials are. The structures, the spins, the orbitals that decide which states count and the relaxation that follows a capture are VASP's. So are r²SCAN's own gap and band edges above.", "At a charge of −1, it has 6 O at 1.81 Å, where Sb had 6 O at 1.99 Å. At a charge of 0, with one unpaired electron and 87% of the atoms' spin on two O, it has 6 O at 1.75 to 1.83 Å, where Sb had 6 O at 1.99 Å. At a charge of +1, it has 6 O at 1.69 to 1.92 Å, where Sb had 6 O at 1.99 Å, and lies 0.4 Å off the site, and two O have formed a bond of 1.54 Å. At a charge of +2, with one unpaired electron and 47% of the atoms' spin on four O, it has 6 O at 1.68 to 1.94 Å, where Sb had 6 O at 1.99 Å, and lies 0.3 Å off the site, and two O have formed a bond of 1.51 Å.", "These energies put the crystal 47 meV per atom above its competing phases of other formulas, so it is taken as level with them, which narrows the chemical potentials' range or fixes them.", "At a charge of 0 the defect can capture an electron from the conduction-band bottom, which frees 2.71 eV. The atoms then move, by 4.7 amu^½ Å in mass-weighted distance, and give 1.76 eV to phonons, so the emission peaks at 0.95 eV. Of that relaxation, 0.38 eV is the correction for the cell's size, mostly for the ions' polarisation beyond it. The motion and its forces are only those within the cell. By the forces that set off that motion, the phonons' mean energy is 69 meV, and so the Huang–Rhys factor is 25. That makes the band 0.82 eV wide at half its height in the cold, and 0.88 eV at 300 K. The two states' parabolas cross 0.13 eV up, which is the classical barrier to capture without light. Any error in HSE06's gap passes into these energies. Stiff modes rule the phonons' mean energy, so the Huang–Rhys factor is a lower bound. In our tests in GaN, this method's emission peaks were 0.15 to 0.9 eV too low.", "The spin isn't settled, since with two unpaired electrons the charge of +1 lies only about 0.07 eV higher than with none.", "At a charge of +2 the last hole lies on the host, is repelled by the defect, and is bound by less than the valence-band top moves from r²SCAN to HSE06, so that charge isn't counted. Whether a charge more positive than +1 is stable isn't known, since that turns on an energy that this method can't give.", "O₂ is taken as no richer than at 1000 K and 1 bar, and all else is at 0 K. With the Fermi level less than 0.17 eV below the conduction-band bottom its energy is below zero, so it would form until it had pushed the Fermi level back.", "The charge 0 is stable by only 0.12 eV, which is within this method's error, so it may not be stable at all. Each charge's spin was chosen at a k-point that splits degenerate levels, and in PBEsol unless another came close there, so a higher one may be the true one. This Si has no valence electron left to give once the defect's charge is −1, so at +1 the further holes are on the host's atoms. Only the nearest neighbours are listed, so longer bonds may be left out. In such a compound of Nb, HSE06's gap may be too wide as well as too narrow, and the levels' depths err with it. The edges' error also passes into the formation energies of charged states, and of those with a shallow or localised carrier.", "With two or more holes, this defect may have a lower structure than the search found, since two O atoms can then bond, and not every pair was tried. So the values that this is likeliest to change aren't given, and the others are for the structures that were found."]}, "run_times": {"this_property": ["Our DFT code, r²SCAN single point (18 atoms, 48 k-points): 11 s on 4 vCPUs (AMD EPYC).", "Our DFT code, HSE06 single point (18 atoms, 32 k-points): 29 s on 16 vCPUs (AMD EPYC).", "Our DFT code, r²SCAN single point with band energies (18 atoms, 75 k-points, bands at 4 k-points): 9 s on 4 vCPUs (AMD EPYC).", "Our DFT code, r²SCAN DFPT Γ-point phonons, permittivity and Born charges with their ground state (18 atoms, 48 k-points, further k-points of its own for the field's response): 33 s on 16 vCPUs (AMD EPYC).", "pydefect, finite-size charge corrections, 22 runs: 2 to 3 s each on 4 vCPUs, summing to 49 s.", "Our DFT code, r²SCAN single point, 6 runs (72 atoms, 1 k-point): from 22 s to 91 s (spin-polarised, charged cell) on 4 vCPUs (Intel Xeon), summing to 5.8 min.", "Its runs, timed or not, include those on the perfect crystal, and any on an element, but not those behind its hull of competing phases."]}}